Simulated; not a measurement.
{"property": "capture of carriers at a defect's level", "host": "zinc-blende ZnS", "formula": "ZnS", "space_group": "F-43m", "defect": "Cr on a site of Zn", "symbol": "Cr_Zn", "level": "(0/-1)", "series": ["Capture at the levels of Cr_Zn in zinc-blende ZnS", "Capture at the (0/-1) level of Cr_Zn in zinc-blende ZnS, alone and with a neighbouring defect", "Capture at the (0/-1) level of defects on a site of Zn in zinc-blende ZnS", "Capture at the (0/-1) level of Cr on a cation's site, in several hosts"], "method": "Every value is calculated by DFT, and not measured, in our plane-wave PAW DFT code. Each is under its method's name: the screened hybrid HSE06; DD-r²SCAN, which is r²SCAN with a share of 1/ε∞ = 0.184 of unscreened exact exchange; the middle-range hybrid HISS; or plain r²SCAN, whose gap is too narrow. The cell has 216 sites, on r²SCAN's lattice, with one mean-value k-point and smooth cutoffs centred on 390 eV (HSE06 and HISS) and 480 eV (DD-r²SCAN and r²SCAN). Each charge's start came from a search of many sites, shapes and spins in r²SCAN and HSE06. HSE06 relaxed those starts. To find two states that a downhill path joins, one charge's structure is then given the other charge and relaxed. Each method relaxed both states at those spins, and followed each along the line through the minima, with closed shells kept unpolarised. Lower electronic states were searched for at both minima's structures, and not at the other points. The points take a looser SCF tolerance than the default, which moved a test's energy by under 0.2 meV. Where the carrier leaves its orbital on the defect, the difference of the two curves is extended as a straight line. Levels have Kumagai and Oba's correction (Phys. Rev. B 89, 195205), and count from that method's own band edges. The ions beyond the cell are added, as a second vibration that a point charge displaces, to the relaxation energies, Huang–Rhys factors, light, barriers and cross-sections. Cross-sections follow Alkauskas, Yan and Van de Walle (Phys. Rev. B 90, 075202), on each method's anharmonic curves. All take HSE06's electron–phonon coupling with the bands within 26 meV of the edge, uncorrected for the cell's charge, and a point charge's Sommerfeld factor at HSE06's harmonic mean mass. That analysis is by our own code. There is no spin–orbit coupling, dispersion term, vibrational entropy or narrowing of the gap by vibrations.", "lab_check": {"result": "This kind missed most of the marks that were set before it was compared with measurements. Only its levels passed. The figures are HSE06's, mostly for Si, Ge and GaN, and no gate oxide or silicon nitride was checked.", "levels": "Passed in HSE06 and DD-r²SCAN, and missed in the other two. 55 of 57 were found, and missed by 0.13 eV on average (10% of the gap), and by up to 0.67. DD-r²SCAN's missed by 0.13, HISS's by 0.18 and r²SCAN's by 0.28. Differences within a host missed by 0.14 eV, which is 90% of their mean size, though those over 0.2 eV had the right sign in 93% of pairs. The only three in oxides (Ga₂O₃ and ZnO) were all about 0.4 eV too shallow (34 to 71% of their depth). HSE06's gaps of GaN and AlN are 8% too narrow, and the other hybrids' 5 to 16% too wide. Oxides' gaps may be further off.", "relaxation_energies": "Missed. 20 were too large by 0.17 eV on average (53% of the measured mean), as an offset and not a factor, and the other hybrids' were larger still. In GaN about 0.07 eV of that comes from how the measured ones are defined. Changes within a host were good to 28%, and those over 0.1 eV had the right sign in 96% of pairs. Ten phonon energies were 37% too low, largely as they leave out the ions beyond the cell.", "light": "Missed. All 16 energies were too low, by 0.45 eV on average (17%; DD-r²SCAN's missed by 12% and HISS's by 11%) and by up to 1.3 in ZnO, though changes over 0.2 eV within a host all had the right sign. Ten widths in GaN were within 11% on average, but their order was unreliable.", "cross_sections": "Missed badly. 30 of 44 got a value. The 16 that release under three times their relaxation energy were off by a median factor of 10, and by up to 10⁵. The other 14 were off by a median factor of about 6,000, and by up to 10¹⁰ or more, nearly all too low, as were all 7 at attractive centres.", "barriers": "Missed. The cross-sections' own had a value for only 11, which missed by 0.02 eV on average, or as much as their size. Of the 16 classical barriers on the curves, 8 were under 0.1 eV, and the rest were 0.12 to 2.3 eV. So a high barrier or a small cross-section here doesn't show that the real capture is slow."}, "known_error": "A random sample, of 69 levels of 25 defects, was repeated in HSE06 in a cell about twice as large, at one k-point. In gaps over 2 eV the levels moved by 0.3% of the gap on average, the relaxation energies by 1.5% of their mean and the barriers by 5% of theirs. In narrower gaps those were 1.3%, 7% and 27%, the last mostly in a few cases. Cross-sections typically moved under twofold, but at worst by over 10⁵ (in Ge). By the later, fuller set of those repeats, about one in nine distances between the minima, and one in seven Huang–Rhys factors, moved by 10% or more. Searching 26 crossings in all coordinates changed their barriers by about 20% of their mean, and lowered 5 by over 0.1 eV. In a small cell, VASP's HSE06 repeated 172 sums of the two relaxation energies to 0.3% of their mean in the wider gaps, and to 0.5% in the narrower. In one more it ended in another electronic state, and was 55% higher. A barrier that rests on an extended curve is rough. Searching 47 defects again, with three times the random moves, found a state that was over 0.1 eV lower at 5 of their 154 stable charges (3%), all in oxides.", "definitions": "Q is the mass-weighted distance along the straight line from the higher charge's minimum (x = 0) to the lower's (x = 1). A charge's relaxation energy is its energy at the other's structure above its own minimum. Its phonon energy is from the cell's curvature along Q about that minimum, and its Huang–Rhys factor counts the phonons in its relaxation. A barrier on the curves is the least classical energy at which the two states meet, with the carrier at its band's edge. Tunnelling or a crossing off the line can make a real activation energy far lower, and a repulsive centre's field adds to it. Marcus's is (released − λ)²/4λ, for the mean relaxation energy λ, where the two are within twofold. A capture is inverted if it releases more than the final charge's relaxation energy. Light's energies are vertical ones, between the level and that band's edge. They're given where they lie in the gap and both charges keep the carrier on the defect, and don't show that it glows. A width is at half height, for a Gaussian. It takes one vibration along the line for all those in the cell, and so is narrower than they would give wherever soft and stiff ones both take part. A cross-section is for direct capture by many phonons alone, into one final structure, and is the coefficient over √(3kT/m), with the density-of-states mass. It leaves out capture through excited or hydrogen-like states, other vibrations, Auger capture and light, so a real one can be far larger. The carrier is taken to be in its band, though many oxides trap holes by themselves. A host's atom between the sites, with an empty site beside it, has sometimes just swung aside by about 1 Å, with its bonds whole. A small v is a vacancy.", "notes_with_values_in_HSE06_unless_they_name_another_method": ["Some of these results are doubtful; see the notes after them."], "band_gap_eV": {"HSE06": 3.38, "DD-r²SCAN": 3.94, "HISS": 3.92, "r²SCAN": 2.71}, "level_above_valence_band_eV": {"HSE06": 2.69, "DD-r²SCAN": 2.92, "HISS": 3.08, "r²SCAN": 2.11}, "distance_between_the_minima_u½Å": {"HSE06": 2.26, "DD-r²SCAN": 2.17, "HISS": 2.02, "r²SCAN": 2.24}, "longest_move_of_an_atom_Å": {"HSE06": 0.1, "DD-r²SCAN": 0.09, "HISS": 0.09, "r²SCAN": 0.09}, "part_of_each_relaxation_energy_from_ions_beyond_the_cell_eV": 0.08, "states": [{"charge": 0, "net_spin_μB": 4, "structure_in_HSE06": "One Cr lies on a 4-fold site of Zn, with 4 S at 2.39 Å.", "relaxation_energy_eV": {"HSE06": 0.28, "DD-r²SCAN": 0.27, "HISS": 0.29, "r²SCAN": 0.25}, "phonon_energy_meV": {"HSE06": 18, "DD-r²SCAN": 19, "HISS": 21, "r²SCAN": 17}, "Huang_Rhys_factor": {"HSE06": 13.0, "DD-r²SCAN": 12.0, "HISS": 12.0, "r²SCAN": 12.0}}, {"charge": -1, "net_spin_μB": 5, "structure_in_HSE06": "One Cr lies on a 4-fold site of Zn, with 4 S at 2.43 Å.", "relaxation_energy_eV": {"HSE06": 0.29, "DD-r²SCAN": 0.29, "HISS": 0.3, "r²SCAN": 0.27}, "phonon_energy_meV": {"HSE06": 18, "DD-r²SCAN": 19, "HISS": 21, "r²SCAN": 18}, "Huang_Rhys_factor": {"HSE06": 13.0, "DD-r²SCAN": 13.0, "HISS": 12.0, "r²SCAN": 12.0}}], "electron_capture": {"reaction": "Cr_Zn(0) + e⁻ → Cr_Zn(-1)", "centre": "neutral", "energy_released_eV": {"HSE06": 0.69, "DD-r²SCAN": 1.02, "HISS": 0.84, "r²SCAN": 0.6}, "Marcus's_barrier_eV": {"HSE06": 0.14, "DD-r²SCAN": 0.49, "HISS": 0.25, "r²SCAN": 0.11}, "emitted_light_eV": {"HSE06": 0.4, "DD-r²SCAN": 0.73, "HISS": 0.54, "r²SCAN": 0.33}, "its_width_at_0_K_eV": {"HSE06": 0.2, "DD-r²SCAN": 0.2, "HISS": 0.21, "r²SCAN": 0.19}, "absorbed_light_that_frees_the_carrier_eV": {"HSE06": 0.97, "DD-r²SCAN": 1.29, "HISS": 1.13, "r²SCAN": 0.85}, "doubts_on_the_cross_section": "The coupling along the line is very weak, as it is where symmetry forbids it, so other vibrations, or a band just past the edge, may carry the capture. The coupling is that of one of several orbitals of nearly the same energy, so the carrier's own may differ.", "direct_multiphonon_cross_section_at_300_K_cm²": {"HSE06": 8.4e-20, "DD-r²SCAN": 2.7e-23, "HISS": 4.6e-21, "r²SCAN": 2.8e-19}, "its_range_among_the_hybrids_in_decades": 3.5, "in_HSE06": {"coupling_eV_per_u½Å": 0.0003, "coupling_taken_at": "Cr_Zn(-1)", "Sommerfeld_factor_at_300_K": 1.0, "coefficient_at_300_K_cm³_per_s": 2.2e-12, "cross_section_cm²": {"150 K": 1.7e-20, "450 K": 2.1e-19}, "its_activation_energy_near_300_K_eV": 0.06}}, "hole_capture": {"reaction": "Cr_Zn(-1) + h⁺ → Cr_Zn(0)", "centre": "attractive", "energy_released_eV": {"HSE06": 2.69, "DD-r²SCAN": 2.92, "HISS": 3.08, "r²SCAN": 2.11}, "barrier_rests_on_an_extended_curve_in": "HSE06, DD-r²SCAN, HISS and r²SCAN", "barrier_on_the_curves_eV": {"HSE06": "over 2.5", "DD-r²SCAN": "over 2.5", "HISS": "over 2.5", "r²SCAN": "over 2.5"}, "Marcus's_barrier_eV": {"HSE06": "over 2.5", "DD-r²SCAN": "over 2.5", "HISS": "over 2.5", "r²SCAN": "over 2.5"}, "emitted_light_eV": {"HSE06": 2.4, "DD-r²SCAN": 2.65, "HISS": 2.79, "r²SCAN": 1.86}, "its_width_at_0_K_eV": {"HSE06": 0.2, "HISS": 0.21}, "absorbed_light_that_frees_the_carrier_eV": {"HSE06": 2.97, "DD-r²SCAN": 3.21, "HISS": 3.38, "r²SCAN": 2.38}, "doubts_on_the_cross_section": "In HSE06 the capture releases over three times its relaxation energy, where one vibration gives far too little, and other routes usually take over. The coupling along the line is very weak, as it is where symmetry forbids it, so other vibrations, or a band just past the edge, may carry the capture. An attractive centre often captures much faster through its hydrogen-like states.", "direct_multiphonon_cross_section_at_300_K_cm²": {"HSE06": "under 1e-24", "DD-r²SCAN": "under 1e-24", "HISS": "under 1e-24", "r²SCAN": "under 1e-24"}, "in_HSE06": {"coupling_eV_per_u½Å": 0.0017, "coupling_taken_at": "Cr_Zn(0)", "Sommerfeld_factor_at_300_K": 12.0}}, "agreement_between_methods": {"the_level_lies": {"in the gap's upper half": "HSE06, DD-r²SCAN, HISS and r²SCAN"}, "the_lower_barrier_on_the_curves_is": {"the electron's": "HSE06, DD-r²SCAN, HISS and r²SCAN"}, "the_electron's_capture_is": {"inverted": "HSE06, DD-r²SCAN, HISS and r²SCAN"}, "the_hole's_capture_is": {"inverted": "HSE06, DD-r²SCAN, HISS and r²SCAN"}, "range_of_λ_among_the_hybrids_as_percent_of_its_mean": 6}, "atoms_in_HSE06": {"orbital_that_takes_the_carrier": "By Löwdin's projections at x = 0.5 and one k-point, which can make like atoms differ, it has 76% on Cr1 (mostly d), and 0% on the half of the atoms that is furthest from the defect.", "bonds_and_near_distances_that_change_most_Å_from_0_to_-1": ["Zn5–S2 2.338 → 2.287", "Zn1–S1 2.338 → 2.287", "Zn6–S2 2.338 → 2.287", "Zn2–S3 2.338 → 2.288", "Zn3–S1 2.338 → 2.287", "Zn4–S3 2.338 → 2.287"], "columns": "atom | place at x = 0, in Å from the defect's middle | move to x = 1, in Å | moments at x = 0 and 1, in μB | Bader charges likewise", "nearest_atoms": ["Cr1 | 0.00 0.00 0.00 | 0.00 0.00 0.01 | 3.62 4.25 | 1.25 0.85", "S1 | -1.41 1.41 -1.31 | 0.01 -0.01 -0.09 | 0.06 0.10 | -1.05 -1.05", "S2 | 1.41 1.41 1.32 | -0.01 -0.01 0.09 | 0.05 0.10 | -1.04 -1.05", "S3 | 1.41 -1.41 -1.31 | -0.01 0.01 -0.09 | 0.06 0.10 | -1.05 -1.05", "S4 | -1.41 -1.41 1.32 | 0.01 0.01 0.09 | 0.06 0.10 | -1.05 -1.05", "Zn1 | -2.70 0.01 -2.67 | 0.01 0.01 -0.02 | 0.01 0.02 | 0.98 0.97", "Zn2 | 0.01 -2.70 -2.67 | 0.01 0.01 -0.02 | 0.01 0.02 | 0.98 0.97", "Zn3 | -0.01 2.70 -2.67 | -0.01 -0.01 -0.02 | 0.01 0.02 | 0.98 0.97", "Zn4 | 2.70 -0.01 -2.67 | -0.01 -0.01 -0.02 | 0.01 0.02 | 0.98 0.97", "Zn5 | 2.70 0.01 2.67 | -0.01 0.01 0.02 | 0.01 0.02 | 0.98 0.97", "Zn6 | 0.01 2.70 2.67 | 0.01 -0.01 0.02 | 0.01 0.02 | 0.98 0.97", "Zn7 | 2.75 2.75 -0.02 | -0.06 -0.06 0.04 | 0.01 0.02 | 0.98 0.97", "Zn8 | -2.75 2.75 0.03 | 0.06 -0.06 -0.04 | 0.01 0.02 | 0.98 0.97", "Zn9 | 2.75 -2.75 0.03 | -0.06 0.06 -0.04 | 0.01 0.02 | 0.98 0.97"]}, "curves_in_HSE06": {"columns": "x | Q in u½Å | the cell's energy in eV above its own minimum, of Cr_Zn(0) | of Cr_Zn(-1). Brackets mark a point that the curve leaves out, as one charge's electrons are changing their state there or before it, and a dash one that wasn't obtained.", "points": ["-3.82 | -8.62 | 2.588 | –", "-2.76 | -6.24 | 1.390 | (2.564)", "-1.78 | -4.03 | 0.592 | 1.507", "-0.85 | -1.91 | 0.136 | 0.678", "0.00 | 0.00 | 0.000 | 0.203", "0.25 | 0.56 | 0.012 | 0.115", "0.50 | 1.13 | 0.049 | 0.051", "0.75 | 1.69 | 0.111 | 0.013", "1.00 | 2.26 | 0.198 | 0.000", "1.82 | 4.12 | (0.566) | 0.143", "2.68 | 6.06 | – | 0.606", "3.55 | 8.01 | – | 1.406", "4.44 | 10.03 | – | 2.605"]}, "host_crystal": {"primitive_cell_Å": ["2.6951 -2.6951 0.0000", "-2.6951 0.0000 -2.6951", "2.6951 2.6951 0.0000"], "supercell_matrix": [[-3, 0, 3], [-3, 0, -3], [-3, -6, -3]], "nearest_image_Å": 16.2, "means_over_directions_in_r²SCAN": {"optical_permittivity": 5.43, "static_permittivity": 8.53, "mean_longitudinal_optical_phonon_meV": 42}, "masses_of_one_band_and_valley_in_HSE06": {"electron": {"density_of_states": 0.2, "harmonic_mean": 0.2}, "hole": {"density_of_states": 1.0, "harmonic_mean": 0.39}}}, "notes_on_the_results": {"notes_with_values_in_HSE06_unless_they_name_another_method": ["In DD-r²SCAN and r²SCAN the carrier changes its orbital on the defect between the minima. The curves keep to one orbital, so barriers beyond that change are less sure."]}, "run_times": ["HSE06 relaxation and search for lower electronic states in our DFT code, 3 runs (216 atoms): 51 to 102 s each on one H100.", "HSE06 in our DFT code: both charges' relaxations, the points of both curves, and the searches for lower electronic states (216 atoms): 646 s on one H100.", "HSE06 relaxation of the perfect supercell, and band edges in the primitive cell, in our DFT code (216 atoms): 13 s on one H100.", "HSE06 electron–phonon couplings with the band edges in our DFT code (216 atoms): 388 s on one H100.", "DD-r²SCAN in our DFT code: both charges' relaxations, the points of both curves, and the searches for lower electronic states (216 atoms): 869 s on one H100.", "DD-r²SCAN relaxation of the perfect supercell, and band edges in the primitive cell, in our DFT code (216 atoms): 28 s on one H100.", "HISS in our DFT code: both charges' relaxations, the points of both curves, and the searches for lower electronic states (216 atoms): 763 s on one H100.", "HISS relaxation of the perfect supercell, and band edges in the primitive cell, in our DFT code (216 atoms): 24 s on one H100.", "r²SCAN in our DFT code: both charges' relaxations, the points of both curves, and the searches for lower electronic states (216 atoms): 5,041 s on 32 vCPUs (Intel Xeon 6975P-C).", "r²SCAN relaxation of the perfect supercell, and band edges in the primitive cell, in our DFT code (216 atoms): 50 s on 32 vCPUs (AMD EPYC 9755)."]}